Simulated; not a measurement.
{"formula": "Sr2GaAsN", "space_group": "P2_1/m", "property": "electric field gradients and quadrupole couplings", "method": {"name": "r²SCAN", "program": "dft", "known_error": "In our tests on 74 crystals, none a known magnet or with a U, 83 quadrupole couplings lay typically 10% from the measured ones, but small ones can be far off, and in four salts with nearly degenerate d orbitals Fe's Mössbauer splittings were mostly 1.6 to 3 times too large."}, "notes": ["The gradients are for atoms at rest. Vzz is the tensor's principal value of largest size. A coupling is the size of eQVzz/h, for the isotope's tabulated quadrupole moment Q (Stone, IAEA, INDC(NDS)-0833, 2021). A site's number counts its element's sites in the structure's order.", "The gradients are those of the magnetic state, whose order, uneven filling of the orbitals or slight distortion can give a site a gradient or an asymmetry that the structure's symmetry forbids. Where it makes a site's atoms differ, the largest is given. An NQR line leaves out the hyperfine field of that order, which would split it."], "caution": "Some of these results are doubtful; see the notes after them.", "values": {"sites": {"Sr1": {"Vzz_1e21_V_per_m2": -4.82, "asymmetry": 0.29, "isotope": "87Sr", "quadrupole_coupling_size_MHz": 35.5, "highest_NQR_line_MHz": 5.88}, "Sr2": {"Vzz_1e21_V_per_m2": 6.65, "asymmetry": 0.26, "isotope": "87Sr", "quadrupole_coupling_size_MHz": 49.1, "highest_NQR_line_MHz": 8.13}, "Ga": {"Vzz_1e21_V_per_m2": -9.3, "asymmetry": 0.24, "isotope": "69Ga", "quadrupole_coupling_size_MHz": 38.5, "highest_NQR_line_MHz": 19.4}, "As": {"Vzz_1e21_V_per_m2": -9.15, "asymmetry": 0.48, "Vzz_axis": "at 83° to its shortest bond (to Ga)", "isotope": "75As", "quadrupole_coupling_size_MHz": 68.8, "highest_NQR_line_MHz": 35.7}, "N": {"Vzz_1e21_V_per_m2": 2.99, "asymmetry": 0.59, "isotope": "14N", "quadrupole_coupling_size_MHz": 1.48, "highest_NQR_line_MHz": 1.33}}}, "structure": {"cell": {"a": 6.764, "b": 3.964, "c": 9.1, "beta": 108.02}, "sites": [["Sr", "2e", 0.2011, 0.25, 0.4649], ["Sr", "2e", 0.2013, 0.25, 0.8715], ["Ga", "2e", 0.5272, 0.25, 0.2849], ["As", "2e", 0.6915, 0.25, 0.8263], ["N", "2e", 0.8194, 0.25, 0.3269]], "relaxed_in": "r²SCAN", "starting_structure": "a calculated one from the Alexandria database"}, "ground_state": {"method": "r²SCAN", "program": "dft", "energy_above_hull_meV_per_atom": 115, "magnetic_order": "ferromagnetic", "kind_of_order_is_decided_in_this_method": false}, "notes_on_the_results": {"notes": ["By Löwdin's projections, As's p orbital along the axis of Vzz holds 1.40 electrons, and the two across it 1.20 each on average. These counts move charge from anions to cations, so they compare only between sites with like neighbours, and to about 0.03 electron. In our tests an imbalance of under 0.2 electron followed the gradient poorly.", "At Sr1, Sr2, Ga and N, a coarser mesh of k-points may change the gradient by up to a quarter, or by 0.04 × 10²¹ V/m² where it is small.", "The remaining notes are on the crystal's structure and ground state.", "The magnetic order is undecided, since no order with opposed spins was tried. DFT often gives a metal weak moments that the real one lacks, so this one's may not be real."]}, "run_times": {"this_property": ["r²SCAN single point with electric field gradients, 2 runs (10 atoms, spin-polarised): 42 s (768 k-points) and 3.3 min (1,764 k-points) on 16 vCPUs.", "r²SCAN single point (10 atoms, 384 k-points, spin-polarised): 71 s on 16 vCPUs (Intel Xeon).", "Together these used 83 vCPU-minutes."]}}